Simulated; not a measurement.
{"formula": "BaSe2S", "space_group": "P-42_1m", "property": "large polarons", "method": {"name": "r²SCAN+rVV10, by Fröhlich's model and Feynman's solution of it, from the band masses, the Born charges and the vibrations at Γ, with the response to a field in r²SCAN", "program": "dft", "known_error": "In our tests on six simple semiconductors and halides, the electrons' coupling lay within 20% of the value that follows from measurements in five (listed by Devreese, arXiv:cond-mat/0004497) and was half of it in CuCl (whose measured phonon we took from memory), and holes, edges of d or f bands and compounds of Pb, Bi or Po weren't tested."}, "notes": ["Spin–orbit coupling is left out. Where an edge is made of the levels of Se, other than s levels, it can change that carrier's mass severalfold, and the other values change with the mass.", "Masses are in electron masses, at the polar phonons' energy from each band edge, and α is the Fröhlich coupling. The model leaves out short-range forces, which can trap a carrier whatever its α.", "Here k is in the reciprocal vectors of the cell that is given.", "The remaining notes are on the crystal's structure and ground state.", "The gap in r²SCAN+rVV10 is typically 20 to 30% too narrow, by our tests."], "caution": "Some of these results are doubtful; see the notes after them.", "values": {"electron_frohlich_coupling": 1.5, "electron_polaron_binding_meV": 25, "electron_polaron_mass_m_e": 0.64, "hole_frohlich_coupling": 2.68, "hole_polaron_binding_meV": 46, "hole_polaron_mass_m_e": 3.4, "mean_longitudinal_polar_phonon_meV": 17}, "structure": {"cell": {"a": 7.139, "c": 4.301}, "sites": [["Ba", "2a", 0, 0, 0], ["Se", "4e", 0.1872, 0.6872, 0.4787], ["S", "2c", 0, 0.5, 0.1984]], "relaxed_in": "r²SCAN+rVV10", "starting_structure": "a calculated one from the Open Quantum Materials Database"}, "ground_state": {"method": "r²SCAN+rVV10", "program": "dft", "energy_above_hull_meV_per_atom": 52, "magnetic_order": "none"}, "notes_on_the_results": {"notes": ["ε∞ is 6.42 and ε₀ is 12.3, and 1/ε∞ − 1/ε₀, as a mean over directions, is 0.0741. The longitudinal polar modes that screen most lie between 10 and 19 meV.", "Electrons, at a point near k = (0, 0, 0.15): the conductivity mass is 0.49, and α uses ⟨√m⟩² = 0.48. Summed over the polar modes, α is 1.50, and with a mean phonon of 17 meV the length √(ħ/2mω) is 21.8 Å. The polaron is bound by 25.3 meV, and its mass is 0.64.", "Holes, at Γ: the conductivity mass is 1.8, and α uses ⟨√m⟩² = 1.6, over 2 bands. Summed over the polar modes, α is 2.68, and with a mean phonon of 16 meV the length √(ħ/2mω) is 12.2 Å. The polaron is bound by 45.8 meV, and its mass is 3.4. With the band's anisotropy, the coupling adds to the polaron's mass, to first order, as α = 3.07 would in a round band. The bands' mixing, which is left out, would make the polaron heavier. By direction and band, the masses run from about 0.41 to 5.0 or more, so one mass stands for them only roughly. The band is no ellipsoid, and by a rough estimate its warping could change the polaron's mass by a tenth to a fifth.", "Each band within 0.12 eV of an edge is calculated out to 0.4 Å⁻¹ from it, and interpolated smoothly between the calculated directions. The conductivity mass is from the carriers' mean squared speed in those bands, by Boltzmann's weights. Their kT is set to two fifths of the phonons' energy, so that a parabolic band's current would be carried at that energy.", "For the coupling and the range of masses, a band is taken as a parabola in each direction, which understates α and the polaron's mass where it flattens further out. Where it doesn't reach the phonons' energy, the parabola is fitted where it comes nearest to that, and is rough. In the coupling, a split-off band counts by its Boltzmann factor at 300 K, or is left out if it's over 0.04 eV away and flat in some direction. A polaron's mass is the conductivity mass times the factor that Feynman's whole solution gives for the ellipsoid that best fits its band.", "With so narrow a calculated gap, ε∞ and a light band's mass can be far off, and the polarons' values with them."]}, "run_times": {"this_property": ["r²SCAN+rVV10 finite-difference Γ-point phonons with their ground state (8 atoms, 90 k-points): 35 s on 16 vCPUs (AMD EPYC).", "r²SCAN DFPT permittivity and Born charges with their ground state (8 atoms, 90 k-points, further k-points of its own for the field's response): 25 s on 16 vCPUs (AMD EPYC).", "r²SCAN+rVV10 single point with band energies, 3 runs (8 atoms, 48 k-points): from 5 s (bands at 1 k-point) to 15 s (bands at 49 k-points) on 4 vCPUs (AMD EPYC), summing to 34 s.", "Together these used 18 vCPU-minutes."]}}